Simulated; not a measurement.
{"formula": "RuVSe4", "space_group": "P1", "property": "Bader charges", "method": {"name": "r²SCAN+rVV10, with Bader's analysis of the density", "program": "our DFT code", "known_error": "In our tests on over 100 crystals, our DFT code's and VASP's mean charges of an element differed by 0.01 e in the median, and by about 0.3 e at most, in perchlorates, where our DFT code's match a calculation with all the electrons."}, "notes": ["Sites are numbered by element in the order of the structure's list, and are given only where an element's atoms differ by 0.05 e or more.", "A Bader charge is not an oxidation state: in a salt it's usually smaller, and in an alloy it also counts how the atoms share the space.", "Our own script averages the atoms' charges, and gives any maximum of the density on a bond between two like atoms of a non-metal or metalloid to those atoms.", "Electrons between the atoms, as in an electride, count as an atom's unless the density has a maximum there."], "caution": "The crystal's structure or ground state is in some doubt; see the notes after the results.", "structure": {"cell": {"a": 5.867, "b": 6.633, "c": 6.88, "alpha": 104.23, "beta": 110.77, "gamma": 90.05}, "sites": [["Ru", "1a", 0, 0, 0], ["Ru", "1a", 0.0008, 0.5652, 0.0039], ["V", "1a", 0.4036, 0.2864, 0.0184], ["V", "1a", 0.4043, 0.7865, 0.018], ["Se", "1a", 0.0108, 0.2194, 0.7494], ["Se", "1a", 0.023, 0.7068, 0.7169], ["Se", "1a", 0.4109, 0.1045, 0.2868], ["Se", "1a", 0.4131, 0.606, 0.2882], ["Se", "1a", 0.5398, 0.9761, 0.7996], ["Se", "1a", 0.5416, 0.4862, 0.8012], ["Se", "1a", 0.8735, 0.8453, 0.2394], ["Se", "1a", 0.8816, 0.3324, 0.2032]], "relaxed_in": "r²SCAN+rVV10", "starting_structure": "a calculated one from the Alexandria database"}, "values": {"mean_charges_e": {"Ru": 0.37, "V": 1.39, "Se": -0.44}, "charges_of_unlike_sites_e": {"Se1": -0.41, "Se2": -0.33, "Se3": -0.51, "Se4": -0.52, "Se5": -0.52, "Se6": -0.52, "Se7": -0.32, "Se8": -0.38}, "mean_basin_volumes_Å3": {"Ru": 14.3, "V": 9.2, "Se": 24.3}}, "ground_state": {"method": "r²SCAN+rVV10", "program": "our DFT code", "energy_above_hull_meV_per_atom": 46, "magnetic_order": "none"}, "notes_on_the_results": {"notes": ["The remaining notes are on the crystal's structure and ground state.", "The crystal's relaxation began in space group Cm with 6 atoms in the primitive cell, and didn't keep that symmetry."]}, "run_times": {"this_property": ["Our DFT code, r²SCAN+rVV10 single point with Bader charges (12 atoms, 392 k-points): 7.8 min on 4 vCPUs (Intel Xeon)."]}}